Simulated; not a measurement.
{"formula": "ZrPt5P", "space_group": "P4/mmm", "property": "relaxed structure and formation energy", "method": {"name": "r²SCAN", "program": "our DFT code", "known_error": "On alloys and other crystals with few anions or none in our tests, it missed measured formation enthalpies by 0.05 eV per atom and volumes by 1.5% on average. Its competing phases and elements may have used one too. Put on one zero, their energies agreed within 0.13 meV per atom in nine of ten, but about one magnetic run in fifty ended in another state."}, "notes": ["A learned potential took the relaxation's first steps, and DFT finished it. No distortion of lower symmetry was looked for, except any that an order of spins or orbitals brings, so the crystal may be unstable against one.", "The values with spin–orbit coupling rest on a further run, with no atom moved. All the others leave it out. In our tests on six compounds, our DFT code and VASP differed by 0.01 eV per atom on average in the coupling's effect on the formation energy.", "The hull is built from a list of measured and predicted phases of these elements, in the same method. Most of those were relaxed by a learned potential and then loosely by DFT, which in a few left the potential's cell as it was.", "In our tests the cohesive energies of 22 transition metals missed by 0.4 eV per atom on average, and a compound carries its elements' errors in proportion.", "The states at the Fermi level are averaged over about 0.1 eV.", "A label such as Pt1 counts that element's sites, in the structure's order.", "The formation energy is relative to ω-Zr (lower in r²SCAN than its usual form), fcc Pt and black P (measured enthalpies usually start from red P or else from white P, which lies higher).", "Our list of phases has no other structure of this formula, so none was compared."], "values": {"formation_energy_eV_per_atom": -0.846, "energy_above_hull_meV_per_atom": 2, "cohesive_energy_eV_per_atom": 6.2, "band_gap_eV": 0.0, "states_at_fermi_level_per_eV_per_atom": 0.35, "unenhanced_sommerfeld_coefficient_mJ_per_K2_per_mol_of_atoms": 0.81, "density_g_per_cm3": 16.37, "volume_Å3_per_atom": 15.91, "magnetic_order": "none", "formation_energy_with_spin_orbit_eV_per_atom": -0.804, "band_gap_with_spin_orbit_eV": 0.0, "states_at_fermi_level_with_spin_orbit_per_eV_per_atom": 0.41, "dimensions_of_bonding": 3, "is_polar": false, "nearest_neighbours_Å": {"Pt–P": 2.46, "Zr–Pt": 2.83}, "neighbours": {"Zr": "12 Pt (4 at 2.83 and 8 at 2.86 Å) [cuboctahedron]", "Pt1": "4 Zr at 2.83 Å and 8 Pt at 2.86 Å [cuboctahedron]", "Pt2": "2 P at 2.46 Å (108° apart), 7 Pt (4 at 2.83, 2 at 2.86 and 1 at 2.88 Å) and 2 Zr at 2.86 Å", "P": "8 Pt at 2.46 Å [PPt₈ cube]"}, "shortest_distances_of_other_pairs_Å": {"Zr–Zr": 4.0}, "lowest_mixture_of_other_formulas": [{"formula": "ZrPt3", "space_group": "P6_3/mmc", "share_of_atoms": 0.571, "formation_energy_eV_per_atom": -1.119, "structure_is_from": "the Materials Project"}, {"formula": "Pt5P2", "space_group": "C2/c", "share_of_atoms": 0.375, "formation_energy_eV_per_atom": -0.445, "structure_is_from": "the Materials Project"}, {"formula": "PtP2", "space_group": "Pa-3", "share_of_atoms": 0.054, "formation_energy_eV_per_atom": -0.794, "structure_is_from": "the Materials Project"}], "energy_above_that_mixture_meV_per_atom": 2}, "structure": {"cell": {"a": 3.999, "c": 6.963}, "sites": [["Zr", "1a", 0, 0, 0], ["Pt", "1c", 0.5, 0.5, 0], ["Pt", "4i", 0, 0.5, 0.2932], ["P", "1d", 0.5, 0.5, 0.5]], "relaxed_in": "r²SCAN", "before_relaxation": {"source": "a calculated one, made by putting other elements into a structure from the Materials Project or the Crystallography Open Database and relaxing it with the learned potential PET-OMat", "space_group": "P4/mmm", "cell": {"a": 4.023, "c": 6.987}, "sites": [["Zr", "1a", 0, 0, 0], ["Pt", "1c", 0.5, 0.5, 0], ["Pt", "4i", 0, 0.5, 0.2913], ["P", "1d", 0.5, 0.5, 0.5]]}}, "notes_on_the_results": {"notes": ["The relaxed crystal is itself among the listed phases, one from Alexandria.", "No lower state came from starting with parallel spins."]}, "run_times": {"relaxation_and_ground_state": ["The learned potential PET-MAD, first guess at the structure, which DFT may not use (7 atoms): 24 s on 4 vCPUs (AMD EPYC).", "Our DFT code, r²SCAN single point, 5 runs (7 atoms): from 7 s (294 k-points, light settings) to 13 s (810 k-points) on 4 vCPUs (AMD EPYC), summing to 48 s.", "Our DFT code, r²SCAN relaxation (7 atoms, 384 k-points, 6 steps): 13 s on 4 vCPUs (AMD EPYC).", "Our DFT code, r²SCAN single point with band energies (7 atoms, 384 k-points, bands at 205 k-points): 18 s on 4 vCPUs (AMD EPYC).", "Our DFT code, r²SCAN single point with density of states (7 atoms, 216 k-points, 1,728-point k-mesh for the density of states): 15 s on 4 vCPUs (AMD EPYC).", "Our DFT code, r²SCAN+SOC single point with density of states (7 atoms, 216 k-points, 1,728-point k-mesh for the density of states): 18 s on 16 vCPUs (AMD EPYC).", "Together these used 13 vCPU-minutes."]}}